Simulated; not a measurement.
{"formula": "Y2HfSi2", "space_group": "P4/mbm", "property": "magnetic ground state among collinear orders", "method": {"name": "r²SCAN", "program": "dft", "known_error": "On metals with no moment on V to Ni or in an f shell in our tests, it told rightly whether a magnet has a net moment or is an antiferromagnet in 4 of 7, gave moments to 7 of 18 that have no magnetic order, and made weak magnets' moments several times too large. Its competing phases and elements may have used any of our builds. Put on one zero, their energies agreed within 0.13 meV per atom in nine of ten, but about one magnetic run in fifty ended in another state."}, "notes": ["The moments are spins alone, and a site's is that within a sphere whose radius is about 0.4 of its atom's shortest bond.", "The values with spin–orbit coupling rest on a further run, with no atom moved and the spins started along c. All the others leave it out.", "The polarisation is averaged over about 0.1 eV."], "caution": "Some of these results are doubtful; see the notes after them.", "structure": {"cell": {"a": 7.216, "c": 4.21}, "sites": [["Y", "4g", 0.1768, 0.6768, 0], ["Hf", "2b", 0, 0, 0.5], ["Si", "4h", 0.3774, 0.8774, 0.5]], "relaxed_in": "r²SCAN", "starting_structure": "a calculated one from the Alexandria database"}, "values": {"magnetic_order": "ferromagnetic", "kind_of_order_is_decided_in_this_method": true, "net_moment_μB_per_formula_unit": 1.38, "magnetisation_T": 0.15, "site_moments_μB": {"Y": 0.11, "Hf": 0.43}, "spin_polarisation_at_fermi_level_percent": 6, "with_spin_orbit": {"sizes_of_spin_moments_μB": {"Hf": 0.28}, "net_spin_moment_μB_per_formula_unit": 0.85}, "without_it_on_the_same_k_points": {"sizes_of_spin_moments_μB": {"Hf": 0.29}, "net_spin_moment_μB_per_formula_unit": 0.86}, "list_of_orders": [{"order": "parallel spins (0.4 μB on only half of the Hf)", "energy_meV_per_magnetic_atom": -2.0}, {"order": "parallel spins", "energy_meV_per_magnetic_atom": 0}, {"order": "spins opposed in all of the Hf–Hf pairs at 4.21 Å and none at 5.10 Å", "energy_meV_per_magnetic_atom": 1.3}, {"order": "spins opposed in none of the Hf–Hf pairs at 4.21 Å and half at 5.10 Å (0.2 μB on Hf)", "energy_meV_per_magnetic_atom": 5.8}]}, "ground_state": {"method": "r²SCAN", "program": "dft", "energy_above_hull_meV_per_atom": 103}, "notes_on_the_results": {"notes": ["By their coarse meshes of k-points, the list's energies can be several meV off.", "DFT often gives a metal weak moments that the real one lacks, so this one's may not be real.", "This is the lowest state found from ten collinear starts. The list's distances and energies, per Hf, are from rougher runs with fewer k-points, on the structure relaxed from parallel spins. With the full k-points, and relaxed only where that promised a gain, the best other state lies 4.8 meV per Hf higher. The list leaves out the state without moments, which lies at +11.9.", "Its states at the Fermi level have no value with spin–orbit coupling, since the ground state and the further runs with it and without it don't all have the same net moment, which may or may not be the coupling's doing."]}}